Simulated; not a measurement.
{"formula": "RbEuHgSe3", "space_group": "Cmcm", "property": "orbital make-up of the electronic states", "method": {"name": "r²SCAN+rVV10, with Löwdin's projections of the states", "program": "our DFT code", "known_error": "In our tests on 61 crystals, our DFT code and VASP agreed within 0.05 eV on a centre and 1 point on a share nine times in ten, but another choice of orbitals often changes a share by 10 to 60% of itself, and typically moves a centre by 0.1 eV, or by 0.3 for an early metal's d and 0.7 for a metal's p."}, "notes": ["Our DFT code projects the states on free atoms' orbitals, made orthogonal by Löwdin's method, and our own script averages over energy, so counts and shares are approximate.", "A shell's centre is the mean energy of the middle 80% of its filled states, over all its element's atoms, and its marks are the means around their 10% and 90% points. Its count includes its share of the bonds, so a formally empty shell has one too.", "Energies are from the Fermi level, and states are counted down to −12 eV, or −17 for Rb 4p, Eu 5d, Hg 5d and Se 4p. A shell may have gaps between its marks, so its centre is a mean and needn't be a level. Weight in a distant band can pull a mark far out, and the centre too.", "Densities of states are of both spins, and are converged to about 5%, except beside narrow peaks and in dips. Those at the Fermi level are averaged over about 0.1 eV, so beside a steep edge they take in its tail.", "The empty d shell of Rb isn't projected on, though those of Ca, Sr and Ba are. So the other atoms' figures take in part of that weight, and can read up to about a fifth higher than they would beside one of those three.", "The rest of the states lies in shells that aren't named, such as most elements' outer s, or in no orbital, as between the atoms. Most metals' empty p shells aren't projected on, so their neighbours' counts and shares take in part of that weight.", "The d shell of Eu is wide enough to take in part of the neighbours' states, so its weight in the filled states and at the Fermi level can be too high.", "The remaining notes are on the crystal's structure and ground state.", "r²SCAN puts Eu's filled 4f levels too high, which narrows the gap of a compound of divalent Eu or closes it, and its volume can be 5% too small."], "caution": "The crystal's structure or ground state is in some doubt; see the notes after the results.", "structure": {"cell": {"a": 4.317, "b": 14.942, "c": 11.216}, "sites": [["Rb", "4c", 0, 0.2551, 0.25], ["Eu", "4a", 0, 0, 0], ["Hg", "4c", 0, 0.5459, 0.25], ["Se", "4c", 0, 0.9326, 0.25], ["Se", "8f", 0, 0.3689, 0.5477]], "relaxed_in": "r²SCAN+rVV10", "starting_structure": "a calculated one from the Alexandria database"}, "values": {"filled_shells": {"Rb 4p": {"electrons_per_atom": 6.0, "centre_eV": -10.54, "lower_mark_eV": -10.6, "upper_mark_eV": -10.5}, "Eu 5d": {"electrons_per_atom": 1.8, "centre_eV": null, "lower_mark_eV": null, "upper_mark_eV": -1.0}, "Eu 4f": {"electrons_per_atom": 6.5, "centre_eV": -0.78, "lower_mark_eV": -1.2, "upper_mark_eV": -0.4}, "Hg 5d": {"electrons_per_atom": 9.9, "centre_eV": -6.65, "lower_mark_eV": -6.8, "upper_mark_eV": -5.8}, "Se 4p": {"electrons_per_atom": 4.8, "centre_eV": -1.61, "lower_mark_eV": -3.8, "upper_mark_eV": -0.6}}, "states_at_the_fermi_level_per_eV_per_atom": 0.49, "mean_states_per_eV_per_atom_in_ranges_from_the_fermi_level": {"−1.5 to 0 eV": 1.59, "−0.3 to 0 eV": 0.59, "0 to 0.3 eV": 0.51, "0 to 1.5 eV": 0.11}, "shares_at_the_fermi_level_percent": {"Eu 4f": 60, "Se 4p": 36, "Eu 5d": 1, "Hg 5d": 1, "the rest": 2}, "states_at_the_fermi_level_per_eV_per_atom_of_its_element": {"Eu 5d": 0.039, "Eu 4f": 1.77, "Hg 5d": 0.031, "Se 4p": 0.35}}, "ground_state": {"method": "r²SCAN+rVV10", "program": "our DFT code", "energy_above_hull_meV_per_atom": 29, "magnetic_order": "antiferromagnetic", "kind_of_order_is_decided_in_this_method": false}, "notes_on_the_results": {"notes": ["Part of Eu 5d lies far down, among the s bands, which pull its lower mark down to −12.2 eV, and can pull its centre too, which comes out at −3.63 eV, so neither is given as a value.", "Within 1.5 eV of the Fermi level the density of states, per eV and atom and averaged over about 0.1 eV, is highest (2.75) at −0.65 eV. It stays above half of that from −1.63 to −0.48 eV, which reaches beyond those 1.5 eV. Within 1.5 eV of the Fermi level it is lowest (0.000) at +1.10 eV.", "These states are calculated without spin–orbit coupling, which would split Eu 4f, Hg 5d, Rb 4p and Se 4p.", "The remaining notes are on the crystal's structure and ground state.", "The magnetic order is undecided, since the lowest states are too close to rank with confidence.", "r²SCAN+rVV10 can choose the wrong magnetic order in a metal."]}, "run_times": {"this_property": ["Our DFT code, r²SCAN+rVV10 single point with density of states (24 atoms, 96 k-points, 450-point k-mesh for the density of states, spin-polarised): 12 min on 16 vCPUs (Intel Xeon)."]}}